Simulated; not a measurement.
{"formula": "CaRuO3", "space_group": "Pnma", "property": "core-level shift in X-ray photoemission", "of": {"line": "Ca 2p", "reference": "calcium, in space group 225"}, "method": {"name": "r²SCAN without spin–orbit coupling, with a core electron lifted to the Fermi level on one atom in a supercell of 40 atoms, and the valence electrons relaxed (ΔSCF). Our own script subtracts the reference crystal's result", "program": "VASP 6.6.1", "known_error": "Our only tests on magnets were ten lines of Fe, Co, Ni, NiO, Co₃Sn₂S₂, CuBi₂O₄ and VN (to which r²SCAN gives moments), of which divalent Cu's lay 1.5 eV below the measured one, and the others from 0.7 below to 0.4 above, while in ionic oxides without moments most lines were about 1 eV too high."}, "notes": ["A positive shift is a higher binding energy than the reference's. The initial-state part is from the level's depth in the ground state, and the screening part is positive where the hole is screened less well than in the reference. Satellites, vibrations and surfaces are left out.", "The level's depth is from the crystal's own cell, and the screening part from two runs of the supercell with the same settings, with the hole and without. There the hole's atom is a species of its own, and the others may have softer PAW files.", "The reference was calculated at its measured structure.", "The remaining notes are on the crystal's structure and ground state.", "Without a U, r²SCAN can turn an insulating oxide or halide with moments into a metal.", "r²SCAN can give a metal moments that are too large, or that the real one lacks, and can choose the wrong order."], "caution": "Some of these results are doubtful; see the notes after them.", "values": {"binding_energy_from_the_fermi_level_eV": 345.11, "binding_energy_shift_eV": -1.09, "initial_state_part_eV": -2.91, "screening_part_eV": 1.81, "counted_from": "the Fermi level", "reference_counted_from": "the Fermi level"}, "structure": {"cell": {"a": 5.548, "b": 7.655, "c": 5.338}, "sites": [["Ca", "4c", 0.0599, 0.25, 0.4836], ["Ru", "4a", 0, 0, 0], ["O", "4c", 0.4735, 0.25, 0.5963], ["O", "8d", 0.2024, 0.5482, 0.6976]], "relaxed_in": "r²SCAN", "starting_structure": "a measured one from the Crystallography Open Database"}, "ground_state": {"method": "r²SCAN", "program": "our DFT code", "energy_above_hull_meV_per_atom": 0, "magnetic_order": "ferromagnetic"}, "notes_on_the_results": {"notes": ["The spins were started in the crystal's ferromagnetic order. The reference, calcium, is calculated with no moments allowed, so any shift includes what the moments themselves do.", "A magnetic oxide or halide that has no gap here may be a false metal, whose orbitals can rearrange throughout the supercell once the hole lowers the symmetry, and so make the hole too cheap. A cell of 20 atoms gives the same cost within 0.1 eV, which shows no sign of such a rearrangement. It doesn't tell whether the real crystal has a gap.", "The remaining notes are on the crystal's structure and ground state.", "The ground state leaves out spin–orbit coupling, which is strong on Ru, and can change or remove the moments, and with them the order and any gap."]}, "run_times": {"this_property": ["VASP, r²SCAN ground state with its core levels, 2 runs: 11 s (1 atom, 17×17×17 k-mesh) and 10 min (20 atoms, 392 k-points, spin-polarised) on 16 vCPUs (Intel Xeon).", "VASP, r²SCAN ΔSCF core-level binding energy from a ground state and a core-hole run, 3 runs: from 5.5 min (20 atoms, 96 k-points, spin-polarised) to 21 min (40 atoms, 4×4×4 k-mesh, spin-polarised) on 16 vCPUs, summing to 42 min.", "Together these used 14 vCPU-hours.", "Its runs, timed or not, include those on its reference."]}}